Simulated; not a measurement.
{"formula": "C12H14O6", "space_group": "C222_1", "property": "effective masses", "method": {"name": "r²SCAN+rVV10 without spin–orbit coupling or phonons, as the bare bands' conductivity masses, averaged over each edge's carriers at 300 K", "program": "The DFT code and BoltzTraP2 26.3.1"}, "notes": ["A carrier's mass is the harmonic mean over directions.", "The distance to the next band is the least at one k-point, among the states within 0.1 eV of the edge.", "Values are capped at 50 mₑ. A heavier mass is only rough, and the interpolation's noise can make it far too light.", "Coordinates of k are in the reciprocal axes of the conventional cell.", "The remaining notes are on the crystal's structure and ground state.", "In a crystal of molecules, the gap in r²SCAN+rVV10 was typically 35 to 45% narrower than by G₀W₀ in our tests."], "caution": "Some of these results are doubtful; see the notes after them.", "values": {"electron_mass_mₑ": 12, "electron_masses_by_direction_mₑ": {"along c": 7.9, "along a": 10, "along b": 40}, "electron_density_of_states_mass_mₑ": 16, "effective_density_of_conduction_states_at_300_K_per_cm3": 1.6e+21, "conduction_bottom_at": "near k = (0.23, 0.72, 0.08)", "distance_to_the_next_conduction_band_eV": 0.0, "hole_mass_mₑ": 10, "hole_masses_by_direction_mₑ": {"along a": 3.8, "along b": 48, "along c": "over 50"}, "hole_density_of_states_mass_mₑ": 13, "effective_density_of_valence_states_at_300_K_per_cm3": 1.2e+21, "valence_top_at": "near k = (0.56, 0, 0)", "distance_to_the_next_valence_band_eV": 0.0}, "structure": {"cell": {"a": 4.906, "b": 11.39, "c": 19.964}, "sites": [["C", "4b", 0, 0.0177, 0.25], ["C", "4b", 0, 0.2611, 0.25], ["C", "8c", 0.0271, 0.4353, 0.6248], ["C", "8c", 0.0696, 0.3507, 0.9291], ["C", "8c", 0.1784, 0.4635, 0.408], ["C", "8c", 0.1691, 0.0791, 0.2938], ["C", "8c", 0.1762, 0.2016, 0.2926], ["H", "4b", 0, 0.3562, 0.25], ["H", "4b", 0, 0.9226, 0.25], ["H", "8c", 0.033, 0.4066, 0.4337], ["H", "8c", 0.1345, 0.1878, 0.4879], ["H", "8c", 0.1634, 0.3852, 0.6574], ["H", "8c", 0.1682, -0.0043, 0.0574], ["H", "8c", 0.1864, 0.2498, 0.8246], ["H", "8c", 0.2821, 0.4132, 0.3693], ["O", "8c", 0.0851, 0.2736, 0.5511], ["O", "8c", 0.1856, 0.1295, 0.4523], ["O", "8c", 0.1847, 0.4883, 0.837]], "relaxed_in": "r²SCAN+rVV10", "starting_structure": "a measured one from the Crystallography Open Database"}, "ground_state": {"method": "r²SCAN+rVV10", "program": "dft", "energy_above_hull_meV_per_atom": 196, "magnetic_order": "none"}, "notes_on_the_results": {"notes": ["Holes, whose edge lies at a point near k = (0.56, 0, 0): 3.80 mₑ along a, 47.9 along b and 340 along c, with a harmonic mean of 10.5. Their density-of-states mass, with all bands and valleys, is 13.1 mₑ. At the edge's own wavevector, the next band lies 0.01 eV lower. Among the states within 0.1 eV of the edge, that vertical distance falls to zero.", "HSE06 puts the conduction bottom near k = (0.33, 1, 0), so the electrons' masses may differ from these.", "The remaining notes are on the crystal's structure and ground state.", "Its volume ends 8% smaller than in the measured structure from which it began. The calculation leaves out thermal and zero-point expansion."], "on_the_method": {"known_error": "We have no test on crystals of molecules or on bands as narrow as its electrons' and holes', whose masses depend strongly on the functional, and whose real carriers often hop as small polarons."}}, "run_times": {"this_property": ["r²SCAN+rVV10 single point with band energies, 6 runs (64 atoms, 24 k-points): from 11 s (bands at 2 k-points) to 6.5 min (bands at 320 k-points) on 16 vCPUs, summing to 14 min.", "BoltzTraP2, band interpolation and Boltzmann transport (64 atoms, 10 bands, 267 irreducible k-points): 7 s on 4 vCPUs (AMD EPYC).", "Together these used 3.6 vCPU-hours."]}}